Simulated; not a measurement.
{"reaction": "SiMe3(acac) → SiMe3 + acac", "what": "Loss of acac from (acetylacetonato)trimethylsilane as a radical, in the gas", "ligands": {"Me": "methyl", "acac": "acetylacetonato"}, "about": "Each species is calculated as one uncharged molecule in vacuum, in its lowest form found, whatever its form in a real solid, liquid or vapour. Molecules are chosen to fill series, and some have never been made.", "series": ["Loss of acac from MMe3(acac) as a radical, in the gas", "Loss of X from SiMe3X as a radical, in the gas", "Loss of acac from Si(acac)Z3 as a radical, in the gas"], "method": {"program": "The DFT code, in Gaussian basis sets, with all electrons and scalar relativity (X2C).", "structures": "Shapes, conformers and spins were searched with the learned potential OrbMol-v2. The lowest few of each spin were then relaxed in PBE0-D3(BJ), which also gave the harmonic vibrations. That used x2c-TZVPPall on C and H, and the energies' basis on other atoms.", "energies": "Single points on those structures, each with a search for lower electronic states, in x2c-TZVPPall (quadruple zeta from K on) with added diffuse functions, and with no counterpoise correction. Open shells are unrestricted, and so is a singlet where that lowers it. Each species has the spin that is lowest in ωB97M-V, which is the main method. ωB97M(2) is a double hybrid.", "CCSD(T)": "On restricted Hartree–Fock orbitals, in x2c-TZVPPall, plus MP2's change on going to x2c-QZVPPall with added diffuse functions. Hf to Hg instead have cc-pwCVTZ-PP and cc-pwCVQZ-PP, with core potentials. The valence is correlated, with any shells just under it, and the rest is frozen. It isn't extrapolated to a complete basis.", "thermal_terms": "An ideal gas at 1 bar, of rigid rotors with PBE0-D3(BJ)'s unscaled harmonic vibrations. The entropy of modes under about 100 cm⁻¹ is damped by Grimme's formula. Only one conformer counts, so entropies and free energies of floppy molecules are rough. All the methods share these terms, and the spin–orbit shift.", "charges_and_bond_orders": "Intrinsic charges and spin populations come from the DFT code's own form of intrinsic atomic orbitals, and bond orders are Wiberg–Mayer indices in similar orbitals.", "spin_orbit_coupling": "Only degenerate radicals' first-order lowering is counted, from their PBE0 orbitals, or for a free atom from the DFT code's built-in PBE atom."}, "check_against_measurements": "This reaction counts as unchecked, as the check had too few cases like it. On 36 measured main-group bond enthalpies (nearly all to H, halogens or alkyls, and none of them to Ga or In), ωB97M-V is off by a mean of 10 kJ/mol (3.1%), and passes the marks that were set beforehand.", "check_of_the_search": "Of 139 random reactions that were searched again, with 2.5 times the effort and other random starts, 0 of 263 species and 2 of 32 saddles came out over 4 kJ/mol lower. The largest fall in a barrier was 41 kJ/mol (13%). The reaction enthalpies moved by a mean of 0.1 kJ/mol (0.04%). That leaves out 1 whose repeat hadn't ended.", "products_less_reactants": {"enthalpy_at_298_K_kJ_per_mol": {"ωB97M-V": 415.0, "PBE0-D3(BJ)": 389.4, "r²SCAN-D4": 383.2, "ωB97M(2)": 413.2, "CCSD(T)": 409.9}, "agreement": "The 5 values agree on its sign. They span 32 kJ/mol, or 8% of ωB97M-V's.", "its_parts_kJ_per_mol": {"ωB97M-V electronic energy": 427.8, "spin–orbit shift": 0.0, "PBE0-D3(BJ) zero-point energy": -13.9, "heating to 298 K": 1.2}, "PBE0-D3(BJ)_entropy_at_298_K_J_per_mol_K": 191, "ωB97M-V_Gibbs_energy_at_1_bar_kJ_per_mol": {"298 K": 358, "500 K": 317, "700 K": 276}, "D3(BJ)_dispersion's_part_of_PBE0's_value_kJ_per_mol": 15.0}, "the_broken_bond_in_PBE0-D3(BJ)": {"ligand": "acac", "binds": "by 1 of its 2 possible donor atoms", "distances_Å": {"Si–O": [1.683, 5.514]}, "sum_of_those_bonds'_orders": 0.7, "relaxed_force_constant_N_per_m": 364, "ligand's_intrinsic_charge_e": -0.51, "ligand's_Bader_charge_e": -0.86, "electronic_energy_to_part_the_unrelaxed_fragments_kJ_per_mol": 453, "their_relaxation_afterwards_kJ_per_mol": {"the rest": -1, "the ligand": -50}}, "ceilings_on_the_rate": {"method": "A rough ceiling, as no path was searched: the equilibrium constant, times the rate at which the two products would rejoin if every collision of hard spheres 5 Å across did so, and at most kT/h. A barrier to rejoining, a change of spin or the need to line up makes the real rate lower, perhaps by powers of ten. It's the forward rate alone, in the high-pressure limit, so a small molecule at a reactor's pressure can be far slower, and a surface far faster. The rates aren't checked against measurements, and an error of 10 kJ/mol changes one 8-fold at 300 °C. The methods share their entropies, whose error can be tenfold too, and isn't in the spread.", "200 °C": {"log10_of_the_rate_per_s": {"ωB97M-V": -25.8, "PBE0-D3(BJ)": -23.0, "r²SCAN-D4": -22.3, "ωB97M(2)": -25.6, "CCSD(T)": -25.3}, "spread_across_methods_in_powers_of_ten": 3.5, "in_ωB97M-V": {"set_by": "the products' parting", "ΔH_kJ_per_mol": 414, "log10_of_the_prefactor_of_exp(−ΔH/RT)_per_s": 19.8}}, "300 °C": {"log10_of_the_rate_per_s": {"ωB97M-V": -17.8, "PBE0-D3(BJ)": -15.5, "r²SCAN-D4": -14.9, "ωB97M(2)": -17.6, "CCSD(T)": -17.3}, "spread_across_methods_in_powers_of_ten": 2.9, "in_ωB97M-V": {"set_by": "the products' parting", "ΔH_kJ_per_mol": 413, "log10_of_the_prefactor_of_exp(−ΔH/RT)_per_s": 19.8}}, "400 °C": {"log10_of_the_rate_per_s": {"ωB97M-V": -12.2, "PBE0-D3(BJ)": -10.2, "r²SCAN-D4": -9.7, "ωB97M(2)": -12.0, "CCSD(T)": -11.8}, "spread_across_methods_in_powers_of_ten": 2.5, "in_ωB97M-V": {"set_by": "the products' parting", "ΔH_kJ_per_mol": 412, "log10_of_the_prefactor_of_exp(−ΔH/RT)_per_s": 19.8}}}, "species": [{"species": "SiMe3(acac)", "name": "(acetylacetonato)trimethylsilane", "formula": "C8H16O2Si", "spin": "singlet", "starts_relaxed": {"by the learned potential": 40, "by DFT, until clearly higher": 3}, "in_PBE0-D3(BJ)": {"bonds_to_the_centre": [{"ligand": "Me", "count": 3, "distances_Å": {"Si–C": 1.864}, "bond_order": 0.88, "relaxed_force_constant_N_per_m": 290, "ligand's_intrinsic_charge_e": -0.29}, {"ligand": "acac", "count": 1, "binds": "by 1 of its 2 possible donor atoms", "distances_Å": {"Si–O": [1.683, 5.514]}, "sum_of_those_bonds'_orders": 0.7, "relaxed_force_constant_N_per_m": 364, "ligand's_intrinsic_charge_e": -0.51}], "angles_degrees": {"C–Si–C": [111, 112], "C–Si–O": [103, 110]}, "centre's_charge_e": {"intrinsic": 1.38, "Bader": 2.96}, "dipole_moment_D": 4.29, "highest_filled_level_eV": -6.84, "orbital_gap_eV": 5.85, "zero_point_energy_kJ_per_mol": 587.0, "entropy_at_298_K_J_per_mol_K": 519, "strongest_harmonic_infrared_bands_[cm⁻¹,km/mol]": [[864, 328], [891, 196], [1194, 191], [1335, 202], [1650, 669]], "atoms_Å": "Si 0.000 0.000 0.000; C 1.318 1.267 -0.361; H 1.108 2.187 0.190; H 1.333 1.512 -1.426; H 2.317 0.931 -0.081; C 0.012 -0.531 1.787; H 0.988 -0.891 2.116; H -0.714 -1.329 1.954; H -0.266 0.312 2.424; C -1.677 0.637 -0.484; H -2.445 -0.120 -0.313; H -1.938 1.523 0.098; H -1.700 0.908 -1.542; C 0.892 -3.227 -2.189; C 1.192 -2.219 -1.143; O 0.198 -1.337 -1.002; C 2.320 -2.162 -0.399; C 3.464 -3.068 -0.469; C 4.575 -2.739 0.502; O 3.571 -4.020 -1.221; H -0.037 -3.741 -1.928; H 0.715 -2.712 -3.136; H 1.703 -3.940 -2.292; H 2.404 -1.368 0.332; H 5.386 -3.453 0.389; H 4.200 -2.765 1.528; H 4.947 -1.727 0.322"}}, {"species": "SiMe3", "name": "trimethylsilicon", "formula": "C3H9Si", "spin": "doublet", "⟨S²⟩_in_ωB97M-V": 0.751, "starts_relaxed": {"by the learned potential": 16, "by DFT, until clearly higher": 1}, "in_PBE0-D3(BJ)": {"bonds_to_the_centre": [{"ligand": "Me", "count": 3, "distances_Å": {"Si–C": 1.879}, "bond_order": 0.93, "relaxed_force_constant_N_per_m": 273, "ligand's_intrinsic_charge_e": -0.28}], "angles_degrees": {"C–Si–C": [110]}, "centre's_charge_e": {"intrinsic": 0.85, "Bader": 2.1}, "centre's_intrinsic_spin_population": 0.89, "dipole_moment_D": 0.73, "highest_filled_level_eV": -5.2, "orbital_gap_eV": 3.71, "zero_point_energy_kJ_per_mol": 287.4, "entropy_at_298_K_J_per_mol_K": 337, "strongest_harmonic_infrared_bands_[cm⁻¹,km/mol]": [[725, 30], [860, 192], [1261, 46], [3029, 30], [3112, 22]], "atoms_Å": "Si 0.000 0.000 0.000; C 0.054 0.152 1.872; H -0.564 -0.611 2.349; H 1.072 0.048 2.250; H -0.323 1.133 2.182; C 1.090 1.308 -0.794; H 0.731 2.309 -0.529; H 1.080 1.225 -1.882; H 2.124 1.222 -0.457; C -1.767 0.159 -0.618; H -2.412 -0.603 -0.177; H -2.173 1.140 -0.350; H -1.819 0.059 -1.704"}}, {"species": "acac", "name": "the neutral radical of the acetylacetonato ligand", "formula": "C5H7O2", "smiles": "CC(=O)C=C(C)[O]", "spin": "doublet", "⟨S²⟩_in_ωB97M-V": 0.77}], "run_times": ["search over shapes, conformers and spins, with the learned potential OrbMol-v2, 3 runs (13 to 27 atoms): 18 to 158 s each on 4 vCPUs (AMD EPYC).", "PBE0-D3(BJ) relaxations and vibrations, in the DFT code (27 atoms): 194 s on 16 vCPUs (AMD EPYC).", "single points in four functionals, with PBE0's charges and bond orders, in the DFT code (27 atoms): 124 s on 16 vCPUs (AMD EPYC).", "PBE0-D3(BJ) relaxations and vibrations, in the DFT code, 2 runs (13 to 14 atoms): 30 to 62 s each on 4 vCPUs (AMD EPYC).", "single points in four functionals, with PBE0's charges and bond orders, in the DFT code, 2 runs (13 to 14 atoms): 47 to 60 s each on 4 vCPUs (AMD EPYC).", "CCSD(T) in a triple-zeta basis, and MP2 in a quadruple-zeta one, in the DFT code (27 atoms): 31 s on one H200.", "CCSD(T) in a triple-zeta basis, and MP2 in a quadruple-zeta one, in the DFT code, 2 runs (13 to 14 atoms): 43 to 330 s each on 16 vCPUs (AMD EPYC).", "PBE0-D3(BJ) single points of the two unrelaxed fragments, in the DFT code (14 atoms): 11 s on 8 vCPUs (AMD EPYC)."]}